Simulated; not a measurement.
{"formula": "Bi4Ir6O19", "space_group": "I23", "property": "a calculation that gave no result", "of": {"calculation": "the phonons' Boltzmann equation", "settings": {"functional": "r2SCAN", "temperature": 300, "grain": 100}}, "method": {"name": "the phonons' Boltzmann equation, for the crystal as relaxed in r²SCAN", "program": "dft"}, "notes": ["The remaining notes are on the crystal's structure and ground state.", "Without a U, r²SCAN can turn an insulating oxide or halide with moments into a metal.", "The magnetic orders were compared without spin–orbit coupling, which is strong on Ir, and can change which is lowest.", "r²SCAN can give a metal moments that are too large, or that the real one lacks, and can choose the wrong order."], "structure": {"cell": {"a": 8.994}, "sites": [["Bi", "8c", 0.1531, 0.1531, 0.1531], ["Ir", "12e", 0.1488, 0.5, 0], ["O", "2a", 0, 0, 0], ["O", "12d", 0.3256, 0, 0], ["O", "24f", 0.0116, 0.2834, 0.6662]], "relaxed_in": "r²SCAN", "starting_structure": "a calculated one from the Alexandria database"}, "ground_state": {"method": "r²SCAN", "program": "dft", "energy_above_hull_meV_per_atom": 99, "magnetic_order": "ferrimagnetic"}, "notes_on_the_results": {"notes": ["The conductivity isn't settled, since in 1 of the first 2 pairs of displaced supercells the electrons settled with other magnetic moments than the crystal's at rest. The supercells have other k-points and another smearing than the ground state, which can change a metal's moments too.", "The remaining notes are on the crystal's structure and ground state.", "Spin–orbit coupling takes the ground state's density of states at the Fermi level from 0.21 to 0.29 per eV per atom."]}, "run_times": {"this_calculation": ["Drawing of randomly displaced supercells: 2 s on 4 vCPUs (AMD EPYC).", "r²SCAN single point, 4 runs (spin-polarised): from 2.6 min (87 atoms, 32 k-points) to 3.8 min (145 atoms, 12 k-points) on 16 vCPUs, summing to 13 min.", "Together these used 3.4 vCPU-hours."]}}